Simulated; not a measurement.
{"formula": "Ba3Mg2Ag7", "space_group": "R-3m", "property": "orbital make-up of the electronic states", "method": {"name": "r²SCAN, with Löwdin's projections of the states", "program": "our DFT code", "known_error": "In our tests on 61 crystals, our DFT code and VASP agreed within 0.05 eV on a centre and 1 point on a share nine times in ten, but another choice of orbitals often changes a share by 10 to 60% of itself, and typically moves a centre by 0.1 eV, or by 0.3 for an early metal's d and 0.7 for a metal's p."}, "notes": ["Our DFT code projects the states on free atoms' orbitals, made orthogonal by Löwdin's method, and our own script averages over energy, so counts and shares are approximate.", "A shell's centre is the mean energy of the middle 80% of its filled states, over all its element's atoms, and its marks are the means around their 10% and 90% points. Its count includes its share of the bonds, so a formally empty shell has one too.", "Energies are from the Fermi level, and states are counted down to −12 eV, or −17 for Ba 5p. A shell may have gaps between its marks, so its centre is a mean and needn't be a level. Weight in a distant band can pull a mark far out, and the centre too.", "Densities of states are of both spins, and are converged to about 5%, except beside narrow peaks and in dips. Those at the Fermi level are averaged over about 0.1 eV, so beside a steep edge they take in its tail.", "The empty d shell of Ba is projected on for the shares, and not for the counts.", "The d shell of Ba is wide enough to take in part of the neighbours' states, so its weight at the Fermi level can be too high.", "These states are calculated without spin–orbit coupling, which would split Ba 5p."], "caution": "Some of these results are doubtful; see the notes after them.", "structure": {"cell": {"a": 6.126, "c": 27.73}, "sites": [["Ba", "3a", 0, 0, 0], ["Ba", "6c", 0, 0, 0.1447], ["Mg", "6c", 0, 0, 0.3291], ["Ag", "3b", 0, 0, 0.5], ["Ag", "18h", 0.1601, 0.8399, 0.4132]], "relaxed_in": "r²SCAN", "starting_structure": "a calculated one from the Alexandria database"}, "values": {"filled_shells": {"Ba 5p": {"electrons_per_atom": 6.0, "centre_eV": -14.29, "lower_mark_eV": -14.7, "upper_mark_eV": -14.0}, "Ag 4d": {"electrons_per_atom": 9.9, "centre_eV": -4.91, "lower_mark_eV": -5.7, "upper_mark_eV": -4.2}}, "states_at_the_fermi_level_per_eV_per_atom": 0.4, "mean_states_per_eV_per_atom_in_ranges_from_the_fermi_level": {"−1.5 to 0 eV": 0.4, "−0.3 to 0 eV": 0.36, "0 to 0.3 eV": 0.48, "0 to 1.5 eV": 0.61}, "shares_at_the_fermi_level_percent": {"Ba 5d": 52, "Ag 4d": 4, "the rest": 45}, "states_at_the_fermi_level_per_eV_per_atom_of_its_element": {"Ba 5d": 0.82, "Ag 4d": 0.025}}, "ground_state": {"method": "r²SCAN", "program": "our DFT code", "energy_above_hull_meV_per_atom": 71, "magnetic_order": "none"}, "notes_on_the_results": {"notes": ["Within 1.5 eV of the Fermi level the density of states, per eV and atom and averaged over about 0.1 eV, is highest (0.88) at the upper end of that range. Within 1.5 eV of the Fermi level it is lowest (0.28) at −1.30 eV.", "The rest of the states lies in shells that aren't named, such as most elements' outer s, or in no orbital, as between the atoms. At the Fermi level it is so large that the named shells are a poor description. Most metals' empty p shells aren't projected on, so their neighbours' counts and shares take in part of that weight."]}, "run_times": {"this_property": ["Our DFT code, r²SCAN single point with density of states, 2 runs (12 atoms, 7×7×7 k-mesh, 13×13×13 k-mesh for the density of states): 39 to 45 s each on 16 vCPUs (AMD EPYC).", "Of these, the runs added for the analysis of the shells (methods run: r²SCAN) used 10 vCPU-minutes.", "Of these, the runs added for the analysis of the Fermi level (methods run: r²SCAN) used 12 vCPU-minutes.", "A calculation may also rest on runs that weren't added for it."]}}